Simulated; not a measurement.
{"formula": "YHO", "space_group": "R-3m", "property": "effective masses", "method": {"name": "r²SCAN without spin–orbit coupling or phonons, as the bare bands' conductivity masses, averaged over each edge's carriers at 300 K", "program": "The DFT code and BoltzTraP2 26.3.1", "known_error": "In our tests against HSE06 with spin–orbit coupling, r²SCAN's mean masses were 8% off for the electrons of 12 semiconductors and 13% off for the holes of nine, which were mostly too light."}, "notes": ["A carrier's mass is the harmonic mean over directions.", "The distance to the next band is the least at one k-point, among the states within 0.1 eV of the edge.", "Coordinates of k are in the reciprocal axes of the conventional cell.", "The remaining notes are on the crystal's structure and ground state.", "The gap in r²SCAN is typically 20 to 30% too narrow, by our tests."], "structure": {"cell": {"a": 3.762, "c": 18.552}, "sites": [["Y", "6c", 0, 0, 0.2439], ["O", "6c", 0, 0, 0.1189], ["H", "6c", 0, 0, 0.3683]], "relaxed_in": "r²SCAN", "starting_structure": "a calculated one, made by putting other elements into a structure from the Materials Project or the Crystallography Open Database and relaxing it with the learned potential PET-OMat"}, "values": {"electron_mass_mₑ": 0.84, "electron_masses_by_direction_mₑ": {"in the ab plane": 0.78, "along c": 0.97}, "electron_density_of_states_mass_mₑ": 2.7, "effective_density_of_conduction_states_at_300_K_per_cm3": 1.1e+20, "conduction_bottom_at": "near k = (0.27, 0.27, 0)", "distance_to_the_next_conduction_band_eV": 0.51, "hole_mass_mₑ": 1.3, "hole_masses_by_direction_mₑ": {"in the ab plane": 1.1, "along c": 1.6}, "hole_density_of_states_mass_mₑ": 4.5, "effective_density_of_valence_states_at_300_K_per_cm3": 2.4e+20, "valence_top_at": "near k = (0.2, 0, 1.27)", "distance_to_the_next_valence_band_eV": 0.89}, "ground_state": {"method": "r²SCAN", "program": "dft", "energy_above_hull_meV_per_atom": 16, "magnetic_order": "none"}, "notes_on_the_results": {"notes": ["The remaining notes are on the crystal's structure and ground state.", "The crystal lies 16 meV per atom above another structure of this formula, one from OQMD in space group F-43m."]}, "run_times": {"this_property": ["r²SCAN single point with band energies, 6 runs (6 atoms, 108 k-points): from 4 s (bands at 1 k-point) to 11 s (bands at 320 k-points) on 4 vCPUs (Intel Xeon), summing to 45 s.", "BoltzTraP2, band interpolation and Boltzmann transport (6 atoms, 3 bands, 573 irreducible k-points): 10 s on 4 vCPUs (AMD EPYC).", "Together these used 3.7 vCPU-minutes."]}}